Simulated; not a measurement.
{"formula": "ZnBeS2", "space_group": "Pna2_1", "property": "electronic permittivity and Born charges", "method": {"name": "HSE06 perturbation theory, with the ions held, on the structure from r²SCAN", "program": "dft", "known_error": "In our tests of HSE06 on 19 crystals without moments, the electronic permittivity was typically 2% from the measured one, and at worst 35% too low."}, "notes": ["Those differ slightly, which adds to the error of any difference between the runs, and can by itself fail a check.", "The indices and the reflectance, at normal incidence, hold well below the gap and above the vibrations, and the polarisability is by Clausius and Mossotti's relation. A single permittivity is a mean over directions, and the single index and the reflectance follow from the mean electronic permittivity. The principal indices are listed lowest first, and the birefringence is their spread.", "Tensors have x along a and y in the plane of a and b, and a Born tensor is that of the atom at its site's listed position, with a row for each direction of the field. An element's sites are numbered in the structure's order.", "The structure's stability wasn't tested in HSE06.", "The remaining notes are on the crystal's structure and ground state.", "The gap in r²SCAN is typically 20 to 30% too narrow, by our tests."], "structure": {"cell": {"a": 6.238, "b": 7.251, "c": 5.95}, "sites": [["Zn", "4a", 0.0877, 0.1239, 0], ["Be", "4a", 0.077, 0.6255, 0.0015], ["S", "4a", 0.0669, 0.6096, 0.6447], ["S", "4a", 0.0988, 0.1404, 0.6093]], "relaxed_in": "r²SCAN", "starting_structure": "a calculated one from the Alexandria database"}, "values": {"electronic_permittivity": 5.07, "refractive_index": 2.25, "principal_refractive_indices": [2.235, 2.25, 2.267], "birefringence": 0.032, "reflectance_below_the_gap": 0.148, "electronic_polarisability_Å3_per_formula_unit": 9.24, "electronic_permittivity_tensor": [[5.0, 0, 0], [0, 5.06, 0], [0, 0, 5.14]], "born_charges_e": [{"site": "Zn", "mean": 1.97, "tensor": [[1.91, -0.04, 0.04], [0.05, 1.96, 0.05], [-0.01, -0.06, 2.05]]}, {"site": "Be", "mean": 1.71, "tensor": [[1.71, 0.04, -0.04], [-0.06, 1.65, -0.07], [0.02, 0.06, 1.76]]}, {"site": "S1", "mean": -1.84, "tensor": [[-1.7, -0.06, -0.03], [-0.06, -1.81, -0.08], [-0.04, -0.09, -2.0]]}, {"site": "S2", "mean": -1.84, "tensor": [[-1.92, 0.09, 0.03], [0.07, -1.8, 0.05], [0.03, 0.06, -1.8]]}]}, "ground_state": {"method": "r²SCAN", "program": "dft", "energy_above_hull_meV_per_atom": 14, "magnetic_order": "none"}, "notes_on_the_results": {"notes": ["The field's first k-mesh was too coarse, so HSE06's response is from a finer one."]}, "run_times": {"this_property": ["HSE06 single point (16 atoms, 12 k-points): 16 s on 16 vCPUs (AMD EPYC).", "HSE06 DFPT permittivity and Born charges with their ground state (16 atoms, 12 k-points): 7.1 min on 16 vCPUs (AMD EPYC).", "HSE06 DFPT permittivity and Born charges with their ground state (16 atoms, 32 k-points, 32-point k-mesh for the field's response in a reduced basis, 384-point k-mesh for the sum of the electric susceptibility, 2×2×2 k-mesh for the exact exchange in that response): 50 min on 32 vCPUs (Intel Xeon).", "r²SCAN DFPT permittivity and Born charges with their ground state (16 atoms, 12 k-points): 50 s on 4 vCPUs (AMD EPYC).", "r²SCAN DFPT permittivity and Born charges with their ground state (16 atoms, 36 k-points, further k-points of its own for the field's response): 18 s on 16 vCPUs (AMD EPYC).", "Together these used 29 vCPU-hours."]}}